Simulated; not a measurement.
{"formula": "Mn3WO6", "space_group": "R-3", "property": "electric field gradients and quadrupole couplings", "method": {"name": "r²SCAN+U (U = 1.7 eV on Mn and 3 eV on W)", "program": "dft", "known_error": "In our tests on 74 crystals, none a known magnet or with a U, 83 quadrupole couplings lay typically 10% from the measured ones, but small ones can be far off, and in four salts with nearly degenerate d orbitals Fe's Mössbauer splittings were mostly 1.6 to 3 times too large."}, "notes": ["The gradients are for atoms at rest. Vzz is the tensor's principal value of largest size. A coupling is the size of eQVzz/h, for the isotope's tabulated quadrupole moment Q (Stone, IAEA, INDC(NDS)-0833, 2021). A site's number counts its element's sites in the structure's order.", "Spin–orbit coupling is left out, which can move the gradients at and beside W. In our tests it moved some heavy elements' by next to nothing, and Bi's in Bi₂Se₃ by over half.", "We haven't compared a gradient at W1 and W2 with measurement, so the known error doesn't cover it.", "The gradients are those of the magnetic state, whose order, uneven filling of the orbitals or slight distortion can give a site a gradient or an asymmetry that the structure's symmetry forbids. Where it makes a site's atoms differ, the largest is given. An NQR line leaves out the hyperfine field of that order, which would split it.", "The remaining notes are on the crystal's structure and ground state.", "In our tests on oxides of divalent Mn or Ni, the gap in r²SCAN with a U was mostly too narrow, by up to 1.8 eV.", "With spin–orbit coupling a gap in r²SCAN+U is usually too narrow, so it needn't be nearer the real one than the gap without.", "r²SCAN+U can choose the wrong magnetic order, or give one to a crystal that really has none."], "caution": "Some of these results are doubtful; see the notes after them.", "values": {"sites": {"Mn": {"Vzz_1e21_V_per_m2": 3.22, "asymmetry": 0.87, "Vzz_axis": "at 86° to its shortest bond (to O)", "isotope": "55Mn", "quadrupole_coupling_size_MHz": 25.7, "highest_NQR_line_MHz": 6.94}, "W1": {"Vzz_1e21_V_per_m2": -9.52, "asymmetry": 0.02}, "W2": {"Vzz_1e21_V_per_m2": 11.0, "asymmetry": 0.02}, "O1": {"Vzz_1e21_V_per_m2": -1.76, "asymmetry": 0.27, "isotope": "17O", "quadrupole_coupling_size_MHz": 1.09, "highest_NQR_line_MHz": 0.323}, "O2": {"Vzz_1e21_V_per_m2": 1.25, "asymmetry": 0.76, "isotope": "17O", "quadrupole_coupling_size_MHz": 0.772, "highest_NQR_line_MHz": 0.212}}}, "structure": {"cell": {"a": 8.892, "c": 10.504}, "sites": [["Mn", "18f", 0.0389, 0.2683, 0.2109], ["W", "3a", 0, 0, 0], ["W", "3b", 0, 0, 0.5], ["O", "18f", 0.0193, 0.1817, 0.8897], ["O", "18f", 0.0265, 0.1932, 0.3999]], "relaxed_in": "r²SCAN+U (U = 1.7 eV on Mn and 3 eV on W)", "starting_structure": "a measured one from the Crystallography Open Database"}, "ground_state": {"method": "r²SCAN+U", "program": "dft", "energy_above_hull_meV_per_atom": 14, "magnetic_order": "antiferromagnetic"}, "notes_on_the_results": {"notes": ["By Löwdin's projections, Mn's d orbitals hold 5.23 electrons, and dxy + dx²−y² − (dxz + dyz)/2 − dz² is +0.01, with z along the axis of Vzz. These counts move charge from anions to cations, so they compare only between sites with like neighbours, and to about 0.03 electron. A positive imbalance makes Vzz more positive, but uneven p orbitals, which aren't counted, often outweigh it.", "Where the asymmetry is near 1, Vzz's sign and axis say little.", "The remaining notes are on the crystal's structure and ground state.", "The ground state's band edges weren't searched for again with spin–orbit coupling, so its gap with that may be too wide."]}, "run_times": {"this_property": ["r²SCAN+U single point with electric field gradients (40 atoms, 108 k-points, spin-polarised): 3.3 min on 16 vCPUs (AMD EPYC).", "r²SCAN+U single point (40 atoms, 108 k-points, spin-polarised): 4.0 min on 16 vCPUs (AMD EPYC).", "Together these used 1.9 vCPU-hours."]}}